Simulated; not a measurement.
{"step": "cyclo[C(CH2CH3)(O)CHCHCHCH]* + O* → cyclo[C(CH2CH3)(O)CHCCHCH]* + OH*", "face": "Ir(211)", "about": "Part of a network of reactions for the thermal atomic layer deposition of Ir on itself. The slab was cut from the crystal at rev-vdW-DF2's lattice (a = 3.859 Å), and is 8.5 Å thick, with its lowest 50% of atoms held. It has (111) terraces three atoms wide, between (100) steps. In rev-vdW-DF2's tests of this slab with Cl, CO and an adatom, a finer k-mesh than the energies' moved an energy of adsorption by up to 0.008 eV (0.4%), a wider cell (where the site was the same) by 0.009 eV (0.5%), and more held layers by 0.02 eV (1.2%), where the percentages are of those energies' mean size.", "method": "Plane-wave PAW DFT in our DFT code. rev-vdW-DF2 made the structures and vibrations, from starts that learned potentials proposed, and r²SCAN+rVV10, optB88-vdW and RPBE are single points on those structures. optB88-vdW is close kin to rev-vdW-DF2, so their agreement shows little, and RPBE has no dispersion, so it binds large fragments too weakly. A star marks what is adsorbed. Each fragment is alone in its cell on a clean face, where a film that grows is crowded and rough. Energies are electronic, with no zero-point energy unless they say so. The slab is Ir72, with its lowest 36 atoms held, in a cell of 1.09 nm² by 27.5 Å, with a dipole correction. Its k-mesh is 2×2 shifted for structures and 3×3 shifted for energies, which are extrapolated from a Gaussian smearing of 0.2 eV. Each energy had a search for lower electronic states. rev-vdW-DF2's also tested for a magnet, and the other methods have spin only where it found one. Wavenumbers are with the slab held still, so by the reduced mass the stretch of a bond to one of its atoms is too low, by up to about half where that atom is much the lighter. Reactants and products are each at their lowest found, and apart, from runs that aren't among those timed here. Atoms count as bonded within 1.22 times the sum of their covalent radii plus 0.1 Å, and hollows of different stacking aren't told apart.", "search": "The learned potential PET-MAD began 18 scans and 40 guesses with the bonds half made, and refined the lowest, which it also tried at 24 other places. Another learned potential climbed from 32 copies of the lowest tops. DFT tried 1 of the lowest paths, and a lower one may exist. Moves between sites and conformers are taken to be faster than the step. One calculator jumped between all these structures, which is the likely cause of any warning on its trajectory's energy.", "known_errors": ["Against 15 barriers of small molecules on Ru, Rh, Ir and NiAl, derived from measurements (three are those of functionals that match molecular beams, one of them RPBE), the mean absolute error was 0.41 eV (46% of the mean size) in rev-vdW-DF2, 0.50 (55%) in r²SCAN+rVV10, 0.35 (39%) in optB88-vdW and 0.16 (18%) in RPBE. On average rev-vdW-DF2 put the 7 from the gas 0.56 eV (77%) too low, the 5 splittings on the surface 0.29 eV (31%) too low and the 3 recombinations 0.28 eV (22%) too high. In rev-vdW-DF2, 29 differences between them of over 0.2 eV (0.87 on average) were 58% off, and 86% had the right sign. So rev-vdW-DF2 missed our pass mark (0.2 eV and 25%, with differences under 50% off and 85% right in sign). RPBE met it. Trends between faces are barely tested. No measured case had a halogen, a precursor or a large ligand, or was on Mo or a silicide.", "A random 162 steps were searched again on PET-MAD alone, about three times as hard and from another seed. In rev-vdW-DF2 its top was over 0.1 eV lower (about 14% of a typical barrier) in 24, and that much higher in 11. Only 10 of the lower ones were converged saddles that lead to the products, and those were at most 0.5 eV lower.", "As a test of the program alone, VASP made r²SCAN+rVV10 single points on the same structures for 1099 steps of smaller fragments without spin. Its barriers differed from our DFT code's by a mean 0.004 eV (0.6% of their mean size), and by at most 0.03."], "outcome": "The top is a saddle that was converged on DFT's forces, with a negative curvature along its mode. DFT relaxations from its two sides gave the structures before and after it. Those could stop at 0.05 eV/Å, so either may be a shelf and no true minimum.", "top_above_the_reactants_eV": {"rev-vdW-DF2": 2.06, "r²SCAN+rVV10": 2.2, "optB88-vdW": 2.11, "RPBE": 2.31, "range": "0.25 eV, 12% of their mean size (0.14 eV without RPBE)"}, "reaction_energy_eV": {"rev-vdW-DF2": 0.69, "r²SCAN+rVV10": 0.72, "optB88-vdW": 0.75, "RPBE": 0.77, "range": "0.08 eV, 11% of their mean size (0.06 eV without RPBE)", "signs": "agree"}, "rates": {"about": "By transition-state theory, at kT/h over the highest in free energy of the top and the two sides, with no tunnelling, diffusion or count of equivalent paths. Where two fragments meet, a constant is per site, and is to be multiplied by both coverages. The adsorbate's atoms vibrate harmonically on a rigid slab, with imaginary modes and those under 50 cm⁻¹ raised to that, which understates the entropy of what is loosely bound.", "°C": [200, 300, 400], "forward": {"rev-vdW-DF2_zero_point_change_to_the_top_eV": -0.14, "rev-vdW-DF2_prefactor_over_the_top_at_300_°C_per_s": "4.3e+12", "log10_rate_constant_per_s": {"rev-vdW-DF2": [-7.9, -4.2, -1.7], "r²SCAN+rVV10": [-9.4, -5.5, -2.8], "optB88-vdW": [-8.4, -4.7, -2.1], "RPBE": [-10.5, -6.5, -3.6], "range": [2.6, 2.3, 1.9], "range_without_RPBE": [1.5, 1.3, 1.1]}}, "backward": {"rev-vdW-DF2_zero_point_change_to_the_top_eV": -0.09, "rev-vdW-DF2_prefactor_over_the_top_at_300_°C_per_s": "3.7e+12", "log10_rate_constant_per_s": {"rev-vdW-DF2": [-1.0, 1.4, 3.0], "r²SCAN+rVV10": [-2.2, 0.4, 2.2], "optB88-vdW": [-0.9, 1.4, 3.1], "RPBE": [-2.9, -0.2, 1.7], "range": [2.0, 1.6, 1.4], "range_without_RPBE": [1.3, 1.0, 0.9]}}}, "in_rev-vdW-DF2": {"apart": {"cyclo[C(CH2CH3)(O)CHCHCHCH]*": "O to 1 Ir; C to 1 Ir (×4)", "O*": "O to 2 Ir", "cyclo[C(CH2CH3)(O)CHCCHCH]*": "O to 1 Ir; C to 1 Ir (×3); C to 2 Ir", "OH*": "O to 2 Ir"}, "along_the_path": {"before": {"eV_against_the_top_on_the_structures_mesh": -1.47, "parting_C14–H15_Å": 1.09, "forming_H15–O18_Å": 2.44, "bonded": "O to 1 Ir; C to 1 Ir (×4); O to 2 Ir"}, "top": {"eV_against_the_top_on_the_structures_mesh": 0.0, "parting_C14–H15_Å": 1.79, "forming_H15–O18_Å": 1.06, "bonded": "O to 1 Ir; C to 1 Ir (×4); O to 2 Ir"}, "after": {"eV_against_the_top_on_the_structures_mesh": -1.09, "parting_C14–H15_Å": 3.52, "forming_H15–O18_Å": 0.98, "bonded": "O to 1 Ir; C to 1 Ir (×3); C to 2 Ir; O to 2 Ir"}}, "at_the_top": {"bonds_to_the_slab_Å": {"O9–Ir(s)": [1.95], "C10–Ir(s)": [2.11], "C12–Ir(s)": [2.26], "C14–Ir(s)": [2.17], "C16–Ir(s)": [2.12], "O18–Ir(s)": [2.05, 2.1]}, "own_bonds_Å": {"C1–C5": 1.53, "C5–C8": 1.54, "C8–O9": 1.42, "C8–C10": 1.54, "C10–C12": 1.5, "C12–C14": 1.44, "C8–C16": 1.57, "C14–C16": 1.49}, "bader_charge_e": -1.19, "bader_charges_e": {"C1": 0.03, "C5": 0.05, "C8": 0.51, "O9": -0.91, "C10": -0.13, "C12": -0.11, "C14": -0.24, "C16": -0.12, "O18": -0.95}, "work_function_eV": {"clean": 5.53, "with_it": 5.01}, "d_band_centre_of_the_bonded_atoms_when_clean_eV": -2.03, "largest_move_of_a_slab_atom_Å": 0.19, "wavenumbers_cm-1": "153i 80 90 142 148 168 185 260 275 284 333 386 411 458 472 520 600 611 660 690 766 772 811 884 895 912 931 937 950 975 1002 1042 1068 1073 1103 1138 1169 1188 1258 1269 1306 1361 1418 1448 1455 1901 2931 2948 2966 2984 2992 3012 3029 3053", "structure_Å": "C1 0.00 0.00 4.67; H2 -0.37 -0.20 5.69; H3 -0.25 1.04 4.41; H4 1.10 -0.09 4.70; C5 -0.63 -0.97 3.67; H6 -1.73 -0.89 3.72; H7 -0.37 -2.01 3.93; C8 -0.22 -0.73 2.21; O9 -0.61 0.61 1.90; C10 1.28 -1.00 1.94; H11 1.98 -0.59 2.68; C12 1.35 -2.47 1.69; H13 2.13 -3.10 2.13; C14 0.09 -2.96 1.22; H15 -0.47 -4.65 1.30; C16 -0.87 -1.82 1.29; H17 -1.92 -2.06 1.53; O18 -1.00 -5.58 1.34; Ir(s) -0.46 1.38 0.11; Ir(s) 1.77 -0.27 0.03; Ir(s) 1.35 -2.87 -0.54; Ir(s) -0.79 -1.15 -0.71; Ir(s) -0.44 -7.15 0.07; Ir(s) -2.58 -5.46 0.05"}}, "run_times": ["a search for a fragment's poses with the learned potential PET-MAD (89 atoms): 672 s on 16 vCPUs (AMD EPYC).", "a search for a step's saddles with the learned potential PET-MAD (90 atoms): 536 s on 16 vCPUs (AMD EPYC).", "rev-vdW-DF2 search for a saddle and its ends in our DFT code, with the learned potential PET-MAD choosing the steps (90 atoms): 530 s on 16 vCPUs (AMD EPYC).", "rev-vdW-DF2 relaxation of a slab in our DFT code (72 atoms): 37 s on 16 vCPUs (AMD EPYC).", "rev-vdW-DF2 single point on a slab in our DFT code, with a search for lower electronic states, 3 runs (72 to 90 atoms): 43 to 854 s each on 16 vCPUs (AMD EPYC, Intel Xeon).", "r²SCAN+rVV10 single point on a slab in our DFT code, with a search for lower electronic states, 2 runs (72 to 90 atoms): 302 to 334 s each on 16 vCPUs (AMD EPYC, Intel Xeon).", "optB88-vdW single point on a slab in our DFT code, with a search for lower electronic states, 2 runs (72 to 90 atoms): 72 to 76 s each on 16 vCPUs (AMD EPYC).", "RPBE single point on a slab in our DFT code, with a search for lower electronic states, 2 runs (72 to 90 atoms): 53 to 54 s each on 16 vCPUs (AMD EPYC).", "searches for saddles and their ends with a learned potential, and not DFT (90 atoms): 27 s on one shared H100.", "rev-vdW-DF2 force constants of an adsorbate by finite differences in our DFT code, 3 runs (90 atoms): 758 to 2,312 s each on 16 vCPUs (AMD EPYC, Intel Xeon)."]}